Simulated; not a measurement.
{"formula": "Sr3Mg2Ag7", "space_group": "R-3m", "property": "electric field gradients and quadrupole couplings", "method": {"name": "r²SCAN", "program": "dft", "known_error": "In our tests on 74 crystals, 83 quadrupole couplings of various elements lay typically 10% from the measured ones, and within 25% four times in five, though small ones can be far off."}, "notes": ["The gradients are for atoms at rest. Vzz is the tensor's principal value of largest size. A coupling is the size of eQVzz/h, for the isotope's tabulated quadrupole moment Q (Stone, IAEA, INDC(NDS)-0833, 2021). A site's number counts its element's sites in the structure's order."], "caution": "Some of these results are doubtful; see the notes after them.", "structure": {"cell": {"a": 5.949, "c": 27.469}, "sites": [["Sr", "3a", 0, 0, 0], ["Sr", "6c", 0, 0, 0.1411], ["Mg", "6c", 0, 0, 0.3321], ["Ag", "3b", 0, 0, 0.5], ["Ag", "18h", 0.1663, 0.8337, 0.415]], "relaxed_in": "r²SCAN", "starting_structure": "a calculated one from the Alexandria database"}, "values": {"sites": {"Sr1": {"Vzz_1e21_V_per_m2": 3.13, "asymmetry": 0.0, "isotope": "87Sr", "quadrupole_coupling_size_MHz": 23.1, "highest_NQR_line_MHz": 3.84}, "Sr2": {"Vzz_1e21_V_per_m2": 0.4, "asymmetry": 0.0, "isotope": "87Sr", "quadrupole_coupling_size_MHz": 2.92, "highest_NQR_line_MHz": 0.487}, "Mg": {"Vzz_1e21_V_per_m2": -0.76, "asymmetry": 0.0, "Vzz_axis": "along c", "isotope": "25Mg", "quadrupole_coupling_size_MHz": 3.66, "highest_NQR_line_MHz": 1.1}, "Ag1": {"Vzz_1e21_V_per_m2": -7.58, "asymmetry": 0.0}, "Ag2": {"Vzz_1e21_V_per_m2": -5.85, "asymmetry": 0.23}}}, "ground_state": {"method": "r²SCAN", "program": "dft", "energy_above_hull_meV_per_atom": 48, "magnetic_order": "none"}, "notes_on_the_results": {"notes": ["At Sr1, Sr2, Ag1 and Ag2, a coarser mesh of k-points may change the gradient by up to a quarter, or by 0.04 × 10²¹ V/m² where it is small."]}, "run_times": {"this_property": ["r²SCAN single point with electric field gradients (12 atoms, 864 k-points): 14 s on 16 vCPUs (AMD EPYC).", "r²SCAN single point with electric field gradients (12 atoms, 338 k-points): 24 s on 4 vCPUs (AMD EPYC).", "Together these used 5.3 vCPU-minutes."]}}